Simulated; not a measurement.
{"subject": "A step of wet etching: the Si–O bond of Si(OH)₃–OSi(OSiH₃)₃, attacked in water by HF, with 3 further water molecules", "context": "The cluster is a free molecule that stands for one site of SiO₂, with no lattice to hold it. The etchant is met in dilute HF. Clusters and etchants are crossed systematically, so this needn't be a workable etch, and one step's rate isn't a film's etch rate.", "cluster_smiles": "O[Si:1](O)(O)[O:2][Si](O[SiH3])(O[SiH3])O[SiH3]", "etchant_smiles": "[FH:3]", "numbered_atoms": "1 is the centre, 2 leaves it, and 3 or an atom like it attacks. Protons on N, O, S and halogens are free to move, so the names are of the starting forms.", "total_charge": 0, "method": {"search": "A learned potential (OrbMol-v2), with a correction for the solvent that we fitted to DFT, searched at random for the complexes, intermediates and saddles, with protons passing directly or by way of the other molecules. It kept only paths on which the named etchant breaks the named bond, though a water may bind the centre too, and which leave the cluster's other bonds whole. So an attack by another of the molecules, on another bond or on a capping group may be faster. Most of that search ran on a quicker network that we taught to copy the potential, which then refined the lowest. All structures are closed shells, so no path by way of radicals, or of the solid's own electrons and holes, was searched.", "structures_and_vibrations": "B3LYP-D4 in PySCF, in a C-PCM continuum of water with SMD's radii (but at least 2 Å for metals), then converged the lowest candidates, followed each saddle downhill to both its ends by relaxations in short steps, and gave the vibrations, by differences of its forces. Its basis is def2-SVP on H to F, and def2-TZVP on heavier atoms without the main groups' f functions, with diffuse functions on N, chalcogens and halogens. Every structure, vibration and energy here is from DFT or beyond. ", "energies": "Final energies are single points by PySCF, in the def2-TZVPD basis with density fitting, in SMD's continuum of water at 25 °C, with SMD18's radii for Br and I and at least 2 Å for each metal. Elements past Kr have def2's scalar-relativistic core potentials, and there is no other relativity, no spin–orbit coupling and no counterpoise correction. The second continuum is C-PCM, with 1.2 times the van der Waals radii (1.32 Å for H, and at least 2.4 Å for metals) and no surface tensions. The values in a vacuum are on the same structures. There most ions with two or more negative charges don't bind their last electrons, which only the basis holds in. CCSD(T) is a composite estimate of its basis limit in a vacuum, with ωB97M-V's solvation energy added: Hartree–Fock in quadruple zeta, MP2's correlation extrapolated from triple and quadruple zeta (both by PySCF), and Psi4's DLPNO-CCSD(T) less its local MP2 in triple zeta, with its normal cut-offs, but for a tight one on pairs and looser ones on triples. The bases are jun-cc-pV(n+d)Z for H, B to F and Al to Cl, cc-pwCVnZ for the d block, and aug-cc-pwCVnZ less its highest diffuse shell for the heavier p block, with core potentials from Cu on. The d block's outer cores and the heavier p block's d shells are correlated, and other cores are frozen. On 14 small reactions of ours, the local approximation was 0.014 eV (0.6% of their mean size) from canonical CCSD(T) on average, and at most 0.04 eV (3%), and bound every complex a little too weakly.", "charges_and_bond_orders": "Charges, Wiberg's bond orders (both in intrinsic atomic orbitals) and frontier levels are ωB97M-V's in SMD. Atoms are numbered by their lines in that point's own structure, and angles are in degrees.", "free_energies": "A free energy adds to each method's energy the zero-point and thermal terms of a rigid rotor and harmonic oscillator, with Grimme's free-rotor entropy for soft modes, at 1 mol/L. Each state is the lowest arrangement that was found for it, with no symmetry number or entropy of conformers, so values are for one bond. Changes of conformer and of hydrogen bonds, the moves of protons away from an intermediate's centre or within the reactants' and products' complexes, and a metal's uptake of water are all taken to be fast.", "barriers_and_rates": "The barrier is the largest rise in free energy along the path, from the separate reactants, their complex, or any intermediate that is reached before that rise's top. B3LYP-D4, with estimated thermal terms, judges which minima off the path are so reached. But where such a minimum seemed deep enough to raise the barrier, and its way in lay within about 30 kJ/mol of that top, ωB97M-V at 25 °C settles it for all methods. Every method's barrier is along the path that is lowest by ωB97M-V, which needn't be its own lowest. Rates are Eyring's, with no tunnelling or recrossing. The continuum is that of pure water at 25 °C at every temperature, which is a rough stand-in for a hot or concentrated bath, and its own entropy is counted in the energy. Bringing molecules together costs a gas's entropy here, so a barrier from the separate reactants probably grows too fast with temperature, by roughly 15 kJ/mol in 100 K, and these rates give no reliable activation energy."}, "known_errors": "These calculations missed their check against measurements, in every method. On 31 measured rates of molecules in water, ωB97M-V's barriers are 13 kJ/mol (17%) off on average, which is over a hundredfold in rate. It orders 49 of 53 clearly different pairs of molecules' rates rightly, but its differences are about as far off as the measured ones are large. Against 19 etch rates of Si, Ge and their compounds, each taken as one site's barrier, it's 27 kJ/mol (30%) off, and orders only 16 of 21 clear pairs rightly, so it doesn't predict selectivities. Its 22 activation energies are 30 kJ/mol (51%) too low on average. No molecule tested an oxidation, fluoride's attack on Si, or any bond of Si or Ge but Si–O, and nothing tested HfO₂, ZrO₂, a low-k film or any III–V compound but AlN. For Si–O bonds, ωB97M-V's barriers are 13 kJ/mol (19%) too high on average for four methylsiloxanes with H₃O⁺ and OH⁻, but 30 (30%) too low against six etch rates of silica. In our own tests, three new searches in place of the one, with an earlier and less thorough way of following them up, moved 102 barriers by 4 kJ/mol (6%) on average, 13 of them by over 10, and by at most 26. Converging and vibrating the structures again in a triple-zeta basis on every atom moved 21 smaller cases' barriers by 1.2 kJ/mol (1.4%) on average, and by at most 4. The forces leave out the grid's response. Adding it, on a finer grid, moved 34 structures' free energies by 0.3 kJ/mol on average (0.4% of a typical barrier), and by at most 3.", "separate_reactants": {"about": "The zero of every level is the cluster alone at 1 mol/L, and the etchant together with its waters at 1 mol/L, each in the continuum.", "cluster": {"centre": "Si2", "centre's_charge": 1.96, "centre's_neighbours": [{"atoms": "Si2–O5", "group": "O(Si), which leaves", "length_ang": 1.629, "bond_order": 0.7, "charge": -1.02, "hydrogen_bonds_accepted": 0}, {"atoms": "Si2–O1", "group": "OH", "length_ang": 1.63, "bond_order": 0.77, "charge": -0.9, "hydrogen_bonds_accepted": 0, "angle_from_the_leaving_atom": 112}, {"atoms": "Si2–O3", "group": "OH", "length_ang": 1.629, "bond_order": 0.77, "charge": -0.9, "hydrogen_bonds_accepted": 0, "angle_from_the_leaving_atom": 112}, {"atoms": "Si2–O4", "group": "OH", "length_ang": 1.637, "bond_order": 0.74, "charge": -0.9, "hydrogen_bonds_accepted": 0, "angle_from_the_leaving_atom": 103}], "highest_filled_eV": -11.056, "lowest_empty_eV": 0.584}, "etchant_with_its_waters": {"molecules": "HF + 3 H₂O", "highest_filled_eV": -11.694}}, "mechanism": "associative: the centre takes a new group, and the bond breaks afterwards", "lowest_path_found": [{"point": "the reactants' complex", "molecules": "Si₅H₁₂O₇ + HF + 3 H₂O", "free_energy_at_25_C_kJ_per_mol": {"ωB97M-V": 24.2, "PBE0-D3(BJ)": 15.4, "r²SCAN-D4": 16.4, "LC-ωPBE-D3(BJ)": 22.3, "ωB97M-V in C-PCM": 25.8}, "energy_without_thermal_terms_by_ωB97M-V_kJ_per_mol": -36.2, "centre": "Si2", "centre's_charge": 1.96, "centre's_neighbours": [{"atoms": "Si2–O5", "group": "O(Si), which leaves", "length_ang": 1.635, "bond_order": 0.67, "charge": -1.01, "hydrogen_bonds_accepted": 0}, {"atoms": "Si2–O1", "group": "OH", "length_ang": 1.633, "bond_order": 0.76, "charge": -0.91, "hydrogen_bonds_accepted": 0, "angle_from_the_leaving_atom": 112}, {"atoms": "Si2–O3", "group": "OH", "length_ang": 1.623, "bond_order": 0.78, "charge": -0.94, "hydrogen_bonds_accepted": 0, "angle_from_the_leaving_atom": 109}, {"atoms": "Si2–O4", "group": "OH", "length_ang": 1.63, "bond_order": 0.77, "charge": -0.94, "hydrogen_bonds_accepted": 0, "angle_from_the_leaving_atom": 108}]}, {"point": "saddle 1", "what": "Between the two ends of its descents, Si2–F13 forms, H29 moves from F13 to O16, H31 moves from O14 to O4 and H35 moves from O16 to O14.", "unstable_mode_per_cm": "176i", "that_mode_mostly_changes": ["Si2–F13", "F13–H29"], "free_energy_at_25_C_kJ_per_mol": {"ωB97M-V": 59.5, "PBE0-D3(BJ)": 63.0, "r²SCAN-D4": 53.3, "LC-ωPBE-D3(BJ)": 63.4, "ωB97M-V in C-PCM": 66.2}, "energy_without_thermal_terms_by_ωB97M-V_kJ_per_mol": -6.1, "centre": "Si2", "centre's_charge": 1.9, "centre's_neighbours": [{"atoms": "Si2–O5", "group": "O(Si), which leaves", "length_ang": 1.687, "bond_order": 0.61, "charge": -1.02, "hydrogen_bonds_accepted": 0}, {"atoms": "Si2–O1", "group": "OH", "length_ang": 1.655, "bond_order": 0.72, "charge": -0.89, "hydrogen_bonds_accepted": 0, "angle_from_the_leaving_atom": 96}, {"atoms": "Si2–O3", "group": "OH", "length_ang": 1.651, "bond_order": 0.74, "charge": -0.91, "hydrogen_bonds_accepted": 0, "angle_from_the_leaving_atom": 96}, {"atoms": "Si2–O4", "group": "OH", "length_ang": 1.657, "bond_order": 0.71, "charge": -0.89, "hydrogen_bonds_accepted": 1, "angle_from_the_leaving_atom": 100}, {"atoms": "Si2–F13", "group": "F", "length_ang": 2.12, "bond_order": 0.25, "charge": -0.62, "hydrogen_bonds_accepted": 1, "angle_from_the_leaving_atom": 177}], "other_changing_bonds": [{"atoms": "F13–H29", "length_ang": 1.304, "bond_order": 0.27}, {"atoms": "O14–H35", "length_ang": 1.494, "bond_order": 0.21}, {"atoms": "O16–H29", "length_ang": 1.085, "bond_order": 0.55}, {"atoms": "O16–H35", "length_ang": 1.043, "bond_order": 0.62}], "other_imaginary_modes_counted_as_real_per_cm": ["6i"]}, {"point": "intermediate 1", "what": "an adduct", "molecules": "Si₅H₁₃O₇F + 3 H₂O", "free_energy_at_25_C_kJ_per_mol": {"ωB97M-V": 9.9, "PBE0-D3(BJ)": 16.5, "r²SCAN-D4": 9.9, "LC-ωPBE-D3(BJ)": 14.3, "ωB97M-V in C-PCM": 16.6}, "energy_without_thermal_terms_by_ωB97M-V_kJ_per_mol": -61.2, "centre": "Si2", "centre's_charge": 1.92, "centre's_neighbours": [{"atoms": "Si2–O5", "group": "O(Si), which leaves", "length_ang": 1.66, "bond_order": 0.66, "charge": -1.02, "hydrogen_bonds_accepted": 0}, {"atoms": "Si2–O1", "group": "OH", "length_ang": 1.676, "bond_order": 0.69, "charge": -0.89, "hydrogen_bonds_accepted": 1, "angle_from_the_leaving_atom": 116}, {"atoms": "Si2–O3", "group": "OH", "length_ang": 1.658, "bond_order": 0.74, "charge": -0.91, "hydrogen_bonds_accepted": 0, "angle_from_the_leaving_atom": 122}, {"atoms": "Si2–O4", "group": "OH₂", "length_ang": 1.851, "bond_order": 0.42, "charge": -0.72, "hydrogen_bonds_accepted": 0, "angle_from_the_leaving_atom": 87}, {"atoms": "Si2–F13", "group": "F", "length_ang": 1.72, "bond_order": 0.49, "charge": -0.62, "hydrogen_bonds_accepted": 0, "angle_from_the_leaving_atom": 92}], "imaginary_modes_counted_as_real_per_cm": ["31i"]}, {"point": "saddle 2", "what": "Between the two ends of its descents, H30 moves from O1 to O14.", "unstable_mode_per_cm": "424i", "that_mode_mostly_changes": ["O1–H30", "O14–H30"], "free_energy_at_25_C_kJ_per_mol": {"ωB97M-V": 23.0, "PBE0-D3(BJ)": 23.9, "r²SCAN-D4": 14.5, "LC-ωPBE-D3(BJ)": 24.5, "ωB97M-V in C-PCM": 28.8}, "energy_without_thermal_terms_by_ωB97M-V_kJ_per_mol": -49.5, "note": "By ωB97M-V, with the thermal terms, it lies under a neighbouring minimum, and so is no barrier from that side.", "centre": "Si2", "centre's_charge": 1.91, "centre's_neighbours": [{"atoms": "Si2–O5", "group": "O(Si), which leaves", "length_ang": 1.67, "bond_order": 0.64, "charge": -1.01, "hydrogen_bonds_accepted": 0}, {"atoms": "Si2–O1", "group": "OH", "length_ang": 1.793, "bond_order": 0.49, "charge": -0.8, "hydrogen_bonds_accepted": 1, "angle_from_the_leaving_atom": 88}, {"atoms": "Si2–O3", "group": "OH", "length_ang": 1.665, "bond_order": 0.73, "charge": -0.91, "hydrogen_bonds_accepted": 0, "angle_from_the_leaving_atom": 122}, {"atoms": "Si2–O4", "group": "OH", "length_ang": 1.683, "bond_order": 0.68, "charge": -0.88, "hydrogen_bonds_accepted": 1, "angle_from_the_leaving_atom": 117}, {"atoms": "Si2–F13", "group": "F", "length_ang": 1.743, "bond_order": 0.47, "charge": -0.63, "hydrogen_bonds_accepted": 0, "angle_from_the_leaving_atom": 91}], "other_changing_bonds": [{"atoms": "O1–H30", "length_ang": 1.256, "bond_order": 0.37}, {"atoms": "O14–H30", "length_ang": 1.165, "bond_order": 0.46}]}, {"point": "intermediate 2", "what": "an adduct", "molecules": "Si₅H₁₂O₇F⁻ + H₃O⁺ + 2 H₂O", "free_energy_at_25_C_kJ_per_mol": {"ωB97M-V": 29.0, "PBE0-D3(BJ)": 30.2, "r²SCAN-D4": 21.2, "LC-ωPBE-D3(BJ)": 31.2, "ωB97M-V in C-PCM": 36.1}, "energy_without_thermal_terms_by_ωB97M-V_kJ_per_mol": -49.0, "centre": "Si2", "centre's_charge": 1.91, "centre's_neighbours": [{"atoms": "Si2–O5", "group": "O(Si), which leaves", "length_ang": 1.674, "bond_order": 0.64, "charge": -1.01, "hydrogen_bonds_accepted": 0}, {"atoms": "Si2–O1", "group": "OH", "length_ang": 1.767, "bond_order": 0.53, "charge": -0.85, "hydrogen_bonds_accepted": 1, "angle_from_the_leaving_atom": 89}, {"atoms": "Si2–O3", "group": "OH", "length_ang": 1.669, "bond_order": 0.73, "charge": -0.91, "hydrogen_bonds_accepted": 0, "angle_from_the_leaving_atom": 121}, {"atoms": "Si2–O4", "group": "OH", "length_ang": 1.689, "bond_order": 0.67, "charge": -0.88, "hydrogen_bonds_accepted": 1, "angle_from_the_leaving_atom": 117}, {"atoms": "Si2–F13", "group": "F", "length_ang": 1.757, "bond_order": 0.46, "charge": -0.63, "hydrogen_bonds_accepted": 0, "angle_from_the_leaving_atom": 90}]}, {"point": "saddle 3", "what": "Between the two ends of its descents, Si2–O5 breaks and H29 moves from O16 to O5.", "unstable_mode_per_cm": "557i", "that_mode_mostly_changes": ["O16–H29", "O5–H29"], "free_energy_at_25_C_kJ_per_mol": {"ωB97M-V": 41.0, "PBE0-D3(BJ)": 45.1, "r²SCAN-D4": 36.2, "LC-ωPBE-D3(BJ)": 44.1, "ωB97M-V in C-PCM": 47.6}, "energy_without_thermal_terms_by_ωB97M-V_kJ_per_mol": -29.7, "centre": "Si2", "centre's_charge": 1.91, "centre's_neighbours": [{"atoms": "Si2–O5", "group": "OH(Si), which leaves", "length_ang": 1.92, "bond_order": 0.38, "charge": -0.92, "hydrogen_bonds_accepted": 0}, {"atoms": "Si2–O1", "group": "OH", "length_ang": 1.677, "bond_order": 0.69, "charge": -0.89, "hydrogen_bonds_accepted": 1, "angle_from_the_leaving_atom": 88}, {"atoms": "Si2–O3", "group": "OH", "length_ang": 1.666, "bond_order": 0.69, "charge": -0.87, "hydrogen_bonds_accepted": 0, "angle_from_the_leaving_atom": 85}, {"atoms": "Si2–O4", "group": "OH", "length_ang": 1.654, "bond_order": 0.74, "charge": -0.92, "hydrogen_bonds_accepted": 0, "angle_from_the_leaving_atom": 90}, {"atoms": "Si2–F13", "group": "F", "length_ang": 1.686, "bond_order": 0.52, "charge": -0.64, "hydrogen_bonds_accepted": 0, "angle_from_the_leaving_atom": 178}], "other_changing_bonds": [{"atoms": "O5–H29", "length_ang": 1.192, "bond_order": 0.42}, {"atoms": "O16–H29", "length_ang": 1.226, "bond_order": 0.4}]}, {"point": "the products' complex", "molecules": "Si₄H₁₀O₄ + SiH₃O₃F + 3 H₂O", "free_energy_at_25_C_kJ_per_mol": {"ωB97M-V": 15.8, "PBE0-D3(BJ)": 9.5, "r²SCAN-D4": 8.8, "LC-ωPBE-D3(BJ)": 20.4, "ωB97M-V in C-PCM": 16.5}, "energy_without_thermal_terms_by_ωB97M-V_kJ_per_mol": -49.6, "centre": "Si2", "centre's_charge": 2.0, "centre's_neighbours": [{"atoms": "Si2–O5", "group": "OH(Si), which leaves", "length_ang": 3.603, "bond_order": 0, "charge": -0.9, "hydrogen_bonds_accepted": 1}, {"atoms": "Si2–O1", "group": "OH", "length_ang": 1.611, "bond_order": 0.8, "charge": -0.94, "hydrogen_bonds_accepted": 0}, {"atoms": "Si2–O3", "group": "OH", "length_ang": 1.618, "bond_order": 0.79, "charge": -0.93, "hydrogen_bonds_accepted": 0}, {"atoms": "Si2–O4", "group": "OH", "length_ang": 1.64, "bond_order": 0.72, "charge": -0.89, "hydrogen_bonds_accepted": 1}, {"atoms": "Si2–F13", "group": "F", "length_ang": 1.608, "bond_order": 0.62, "charge": -0.59, "hydrogen_bonds_accepted": 0}]}], "barrier": {"at_25_C_kJ_per_mol": {"ωB97M-V": 59.5, "PBE0-D3(BJ)": 63.0, "r²SCAN-D4": 53.3, "LC-ωPBE-D3(BJ)": 63.4, "ωB97M-V in C-PCM": 66.2}, "range_over_the_methods_kJ_per_mol": 12.9, "that_range_as_percent_of_ωB97M-V's_barrier": 22, "by_ωB97M-V_it_runs": "from the separate reactants to saddle 1", "its_parts_by_ωB97M-V_kJ_per_mol": {"energy_in_a_vacuum": 5.1, "the_continuum": -11.3, "zero_point_energy": 10.5, "thermal_enthalpy": -2.8, "minus_T_times_entropy": 58.0}, "the_same_rise_by_the_structures'_B3LYP-D4_kJ_per_mol": 62.4}, "rates": [{"celsius": 25, "barrier_by_ωB97M-V_kJ_per_mol": 59.5, "log10_of_the_rate_per_second_with_1_mol_per_L_of_etchant": {"ωB97M-V": 2.4, "PBE0-D3(BJ)": 1.8, "r²SCAN-D4": 3.5, "LC-ωPBE-D3(BJ)": 1.7, "ωB97M-V in C-PCM": 1.2}, "log10_of_the_dilute_rate_constant_from_the_separate_reactants_by_ωB97M-V_L_per_mol_s": 2.4}, {"celsius": 80, "barrier_by_ωB97M-V_kJ_per_mol": 70.6, "log10_of_the_rate_per_second_with_1_mol_per_L_of_etchant": {"ωB97M-V": 2.4, "PBE0-D3(BJ)": 1.9, "r²SCAN-D4": 3.3, "LC-ωPBE-D3(BJ)": 1.8, "ωB97M-V in C-PCM": 1.4}}], "another_path": {"mechanism": "associative: the centre takes a new group, and the bond breaks afterwards", "points": ["the reactants' complex", {"point": "saddle 4", "what": "Between the two ends of its descents, Si2–F13 forms.", "unstable_mode_per_cm": "172i", "that_mode_mostly_changes": ["Si2–F13"], "free_energy_at_25_C_kJ_per_mol": {"ωB97M-V": 59.9, "PBE0-D3(BJ)": 63.4, "r²SCAN-D4": 55.0, "LC-ωPBE-D3(BJ)": 63.8, "ωB97M-V in C-PCM": 66.3}, "energy_without_thermal_terms_by_ωB97M-V_kJ_per_mol": -15.9, "centre": "Si2", "centre's_charge": 1.91, "centre's_neighbours": [{"atoms": "Si2–O5", "group": "O(Si), which leaves", "length_ang": 1.652, "bond_order": 0.66, "charge": -1.01, "hydrogen_bonds_accepted": 0}, {"atoms": "Si2–O1", "group": "OH", "length_ang": 1.674, "bond_order": 0.66, "charge": -0.91, "hydrogen_bonds_accepted": 0, "angle_from_the_leaving_atom": 97}, {"atoms": "Si2–O3", "group": "OH", "length_ang": 1.645, "bond_order": 0.75, "charge": -0.91, "hydrogen_bonds_accepted": 0, "angle_from_the_leaving_atom": 117}, {"atoms": "Si2–O4", "group": "OH", "length_ang": 1.661, "bond_order": 0.71, "charge": -0.89, "hydrogen_bonds_accepted": 1, "angle_from_the_leaving_atom": 117}, {"atoms": "Si2–F13", "group": "F", "length_ang": 2.186, "bond_order": 0.22, "charge": -0.65, "hydrogen_bonds_accepted": 1, "angle_from_the_leaving_atom": 82}]}, "intermediate 2", "saddle 3", "the products' complex"], "barrier_at_25_C_kJ_per_mol": {"ωB97M-V": 59.9, "PBE0-D3(BJ)": 63.4, "r²SCAN-D4": 55.0, "LC-ωPBE-D3(BJ)": 63.8, "ωB97M-V in C-PCM": 66.3}}, "net_reaction": {"about": "That bond's reaction with the neutral reagent, between separate molecules in the continuum with no explicit water, each at 1 mol/L but for water, which is pure. Against eight measured equilibria, ωB97M-V's net reactions are 28 kJ/mol (109%) too favourable for the four in which HF replaces a borate's OH, and 6 (47%) off on average for the rest. Against the NBS tables (Wagman et al., J. Phys. Chem. Ref. Data 11, Suppl. 2, 1982), ωB97M-V in SMD hydrates a lone HF 14 kJ/mol (43%) too weakly, and a water 4 kJ/mol (16%) too strongly, which by itself makes the side with HF too high.", "smiles": "F + O[Si](O)(O)O[Si](O[SiH3])(O[SiH3])O[SiH3] >> O[Si](O)(O)F + O[Si](O[SiH3])(O[SiH3])O[SiH3]", "free_energy_at_25_C_kJ_per_mol": {"ωB97M-V": -29.6, "PBE0-D3(BJ)": -28.5, "r²SCAN-D4": -32.6, "LC-ωPBE-D3(BJ)": -25.2, "CCSD(T)": -31.5, "ωB97M-V in C-PCM": -28.4}, "energy_without_thermal_terms_by_ωB97M-V_kJ_per_mol": -10.3}, "starts_in_the_search": 9533, "series": ["Si(OH)₃ bound to another Si through O, in which what changes is the group that leaves", "Si(OH)₃–OSi(OSiH₃)₃ with each etchant"], "structures_ang": {"the separate cluster": ["O 2.499 -1.456 -1.945", "Si 1.397 -1.575 -0.750", "O 0.870 -3.108 -0.908", "O 1.993 -1.233 0.736", "O 0.191 -0.495 -0.931", "Si -0.558 0.722 -0.145", "O -1.749 1.291 -1.069", "Si -3.353 1.244 -1.456", "O 0.498 1.913 0.140", "Si 2.086 2.360 0.155", "O -1.168 0.174 1.251", "Si -1.183 -1.044 2.364", "H 2.962 -0.613 -2.066", "H 0.193 -3.432 -0.294", "H 2.724 -1.757 1.095", "H -3.588 0.164 -2.443", "H -4.153 0.990 -0.234", "H -3.715 2.553 -2.042", "H 2.843 1.537 -0.818", "H 2.160 3.789 -0.225", "H 2.641 2.169 1.515", "H -0.151 -0.790 3.395", "H -0.915 -2.336 1.688", "H -2.525 -1.067 2.987"], "the reactants' complex": ["O -3.465 0.060 1.540", "Si -1.959 0.654 1.748", "O -2.192 2.255 1.878", "O -1.266 -0.027 3.058", "O -0.996 0.348 0.462", "Si -0.345 -0.519 -0.720", "O -1.361 -1.639 -1.280", "Si -2.307 -2.973 -1.061", "O 1.023 -1.210 -0.157", "Si 2.306 -2.084 -0.767", "O 0.061 0.461 -1.957", "Si -0.379 0.705 -3.546", "F 0.042 3.631 2.142", "O 2.259 2.023 -0.958", "O 1.379 -0.304 2.520", "O 1.885 2.234 1.690", "H -3.594 -0.901 1.548", "H -1.388 2.822 1.980", "H -0.291 -0.181 3.005", "H -1.442 -4.159 -0.861", "H -3.169 -2.771 0.129", "H -3.138 -3.141 -2.273", "H 1.839 -3.440 -1.133", "H 3.317 -2.153 0.308", "H 2.846 -1.392 -1.958", "H -1.823 1.023 -3.614", "H 0.431 1.841 -4.035", "H -0.089 -0.518 -4.328", "H 0.893 2.973 1.929", "H 1.508 1.568 -1.388", "H 2.295 2.897 -1.375", "H 1.356 -0.776 1.663", "H 2.025 -0.771 3.071", "H 2.010 2.148 0.703", "H 1.728 1.317 2.034"], "saddle 1": ["O 1.634 0.682 -0.507", "Si 0.770 0.539 0.897", "O 1.440 -0.156 2.237", "O -0.456 1.623 1.164", "O -0.124 -0.810 0.418", "Si -0.495 -1.455 -1.006", "O 0.771 -2.198 -1.700", "Si 2.413 -2.347 -1.691", "O -1.057 -0.300 -2.022", "Si -0.498 0.715 -3.207", "O -1.681 -2.537 -0.789", "Si -2.318 -3.949 -1.354", "F 1.999 2.172 1.458", "O -0.874 2.770 3.554", "O -2.808 1.096 -0.107", "O 1.539 3.480 3.403", "H 2.251 1.427 -0.528", "H 2.068 0.408 2.709", "H -1.327 1.380 0.760", "H 2.935 -2.229 -0.310", "H 3.029 -1.317 -2.558", "H 2.730 -3.692 -2.226", "H 0.824 0.260 -3.691", "H -0.405 2.089 -2.666", "H -1.478 0.686 -4.318", "H -1.317 -5.036 -1.235", "H -3.507 -4.265 -0.532", "H -2.711 -3.792 -2.775", "H 1.792 2.895 2.524", "H -1.056 2.093 4.226", "H -0.818 2.282 2.687", "H -3.409 0.473 0.331", "H -2.488 0.620 -0.895", "H 2.084 3.168 4.147", "H 0.548 3.224 3.601"], "intermediate 1": ["O -0.335 2.032 0.990", "Si -1.204 0.779 0.296", "O -2.861 0.804 0.243", "O -1.385 0.024 1.977", "O -0.339 -0.572 -0.130", "Si 0.748 -0.880 -1.293", "O 1.548 -2.230 -0.901", "Si 1.463 -3.655 -0.077", "O 0.025 -1.090 -2.729", "Si -1.325 -0.748 -3.612", "O 1.839 0.321 -1.394", "Si 2.127 1.739 -2.196", "F -1.060 1.459 -1.276", "O 0.830 -0.809 3.066", "O -2.654 1.437 3.798", "O 2.241 1.080 1.686", "H -0.120 2.745 0.370", "H -3.221 1.196 -0.566", "H -1.879 0.566 2.665", "H 0.285 -4.432 -0.530", "H 2.706 -4.409 -0.351", "H 1.347 -3.387 1.377", "H -1.423 -1.778 -4.673", "H -2.530 -0.806 -2.752", "H -1.207 0.589 -4.235", "H 1.378 1.765 -3.472", "H 3.582 1.814 -2.461", "H 1.721 2.878 -1.342", "H -0.539 -0.332 2.406", "H 1.476 -0.219 2.600", "H 1.053 -1.711 2.787", "H -3.597 1.211 3.842", "H -2.637 2.385 3.589", "H 2.556 0.718 0.842", "H 1.390 1.515 1.456"], "saddle 2": ["O -0.099 -2.182 2.093", "Si -0.188 -2.100 0.304", "O -1.363 -3.279 0.326", "O 1.446 -2.491 0.194", "O -0.570 -0.482 0.458", "Si -0.541 0.750 -0.584", "O -0.751 2.117 0.291", "Si -1.339 3.639 -0.036", "O -1.743 0.687 -1.671", "Si -2.722 -0.312 -2.545", "O 0.890 0.861 -1.339", "Si 1.762 0.293 -2.618", "F -0.289 -1.979 -1.432", "O 1.213 -0.490 3.219", "O -0.202 1.724 3.054", "O 3.071 -0.535 1.326", "H 0.093 -3.058 2.461", "H -1.679 -3.530 -0.554", "H 1.757 -2.598 -0.718", "H -0.931 4.505 1.090", "H -2.815 3.590 -0.139", "H -0.759 4.129 -1.308", "H -1.987 -0.881 -3.696", "H -3.252 -1.396 -1.687", "H -3.844 0.518 -3.043", "H 2.515 -0.919 -2.221", "H 0.864 -0.018 -3.753", "H 2.715 1.357 -3.010", "H 0.268 2.516 3.358", "H 0.566 -1.311 2.706", "H 0.696 0.374 3.181", "H -0.375 1.879 2.102", "H 2.573 -1.237 0.844", "H 3.027 0.243 0.749", "H 1.991 -0.385 2.594"], "intermediate 2": ["O -0.148 -2.177 2.094", "Si -0.233 -2.087 0.331", "O -1.433 -3.247 0.307", "O 1.395 -2.513 0.198", "O -0.597 -0.460 0.475", "Si -0.557 0.764 -0.574", "O -0.789 2.136 0.291", "Si -1.526 3.598 -0.011", "O -1.740 0.703 -1.681", "Si -2.681 -0.294 -2.600", "O 0.888 0.881 -1.301", "Si 1.796 0.307 -2.552", "F -0.319 -1.944 -1.418", "O 1.256 -0.458 3.192", "O 0.001 1.802 2.991", "O 3.103 -0.701 1.380", "H 0.036 -3.058 2.449", "H -1.738 -3.469 -0.585", "H 1.691 -2.611 -0.720", "H -1.146 4.501 1.096", "H -2.995 3.418 -0.048", "H -1.050 4.134 -1.307", "H -1.901 -0.857 -3.724", "H -3.249 -1.381 -1.771", "H -3.781 0.540 -3.138", "H 2.532 -0.907 -2.132", "H 0.932 -0.002 -3.714", "H 2.765 1.367 -2.916", "H 0.552 2.565 3.227", "H 0.617 -1.206 2.761", "H 0.782 0.440 3.118", "H -0.253 1.947 2.054", "H 2.566 -1.363 0.877", "H 3.174 0.068 0.794", "H 2.050 -0.435 2.559"], "saddle 3": ["O -2.288 1.784 -0.329", "Si -2.014 0.231 0.240", "O -1.506 -0.009 1.809", "O -2.058 -1.024 -0.836", "O -0.150 0.499 -0.131", "Si 1.124 0.238 0.872", "O 2.462 0.472 -0.015", "Si 3.646 -0.264 -0.894", "O 1.149 1.306 2.086", "Si 0.235 2.081 3.222", "O 1.154 -1.289 1.414", "Si 0.347 -2.451 2.262", "F -3.648 0.039 0.609", "O -2.065 1.809 -3.176", "O 0.162 -1.924 -2.387", "O 0.293 0.757 -2.492", "H -1.491 2.333 -0.374", "H -2.207 -0.190 2.450", "H -1.233 -1.300 -1.281", "H 4.040 0.649 -1.990", "H 4.813 -0.535 -0.021", "H 3.139 -1.540 -1.455", "H -0.276 1.129 4.233", "H 1.140 3.050 3.886", "H -0.880 2.818 2.588", "H -0.820 -2.944 1.499", "H -0.077 -1.944 3.587", "H 1.305 -3.566 2.453", "H 0.092 0.676 -1.285", "H -2.387 1.820 -2.249", "H -2.658 1.200 -3.643", "H 0.957 -2.279 -1.957", "H -0.056 -2.560 -3.087", "H 0.306 -0.205 -2.731", "H -0.551 1.134 -2.878"], "the products' complex": ["O 1.763 2.682 -2.286", "Si 0.430 1.966 -2.841", "O 0.518 0.369 -3.087", "O -0.822 2.391 -1.871", "O 0.925 -0.970 -0.814", "Si -0.285 -1.341 0.201", "O -0.156 -0.451 1.570", "Si 0.081 -0.694 3.200", "O -1.674 -0.992 -0.545", "Si -3.196 -0.361 -0.508", "O -0.248 -2.905 0.614", "Si -1.024 -4.353 0.772", "F 0.187 2.574 -4.309", "O 3.115 -0.035 0.230", "O 2.278 2.559 0.324", "O -0.333 2.359 0.930", "H 1.994 2.670 -1.315", "H 0.664 -0.199 -2.285", "H -1.696 1.998 -2.029", "H 0.062 0.641 3.834", "H 1.387 -1.356 3.418", "H -1.010 -1.540 3.737", "H -3.275 0.728 -1.511", "H -4.164 -1.426 -0.854", "H -3.483 0.178 0.841", "H -0.348 -5.351 -0.088", "H -0.947 -4.774 2.190", "H -2.441 -4.205 0.363", "H 1.805 -0.644 -0.434", "H 3.883 -0.096 -0.358", "H -0.373 1.418 1.183", "H 2.738 3.295 0.754", "H 2.918 0.931 0.307", "H 1.345 2.556 0.676", "H -0.617 2.378 -0.007"], "saddle 4": ["O -0.410 -2.179 -1.341", "Si 0.322 -2.168 0.164", "O 1.579 -3.198 -0.097", "O -0.961 -2.679 1.086", "O 0.665 -0.552 0.194", "Si 0.115 0.688 -0.685", "O 0.734 2.058 -0.039", "Si 1.165 3.537 -0.679", "O -1.507 0.772 -0.596", "Si -2.847 0.364 -1.481", "O 0.586 0.632 -2.231", "Si 1.092 -0.315 -3.484", "F 1.252 -2.089 2.140", "O 0.236 -0.310 3.421", "O 1.375 1.894 2.709", "O -2.113 -0.321 2.261", "H -0.805 -3.009 -1.641", "H 2.137 -3.327 0.685", "H -0.708 -2.940 1.985", "H 2.402 3.389 -1.477", "H 1.393 4.442 0.467", "H 0.065 4.040 -1.534", "H -3.797 1.497 -1.399", "H -2.469 0.119 -2.890", "H -3.465 -0.846 -0.895", "H 1.753 0.590 -4.453", "H 2.066 -1.323 -3.009", "H -0.061 -0.971 -4.139", "H 2.342 1.844 2.784", "H -0.701 -0.250 3.037", "H 0.707 0.561 3.172", "H 1.194 1.950 1.747", "H -1.966 -1.165 1.782", "H -2.085 0.354 1.562", "H 0.716 -1.090 2.878"]}, "run_times": ["search by a learned potential (OrbMol-v2) plus a model of solvation (35 atoms): 835 s on 32 vCPUs (Intel Xeon).", "convergence of saddles, with the descents to their ends, by B3LYP-D4 in C-PCM water, in PySCF, 4 runs (35 atoms): 1,578 to 1,737 s each on 16 vCPUs (AMD EPYC, Intel Xeon).", "relaxation of the lowest candidates by B3LYP-D4 in C-PCM water, in PySCF, 5 runs (24 to 35 atoms): 540 to 1,152 s each on 16 vCPUs (AMD EPYC, Intel Xeon).", "vibrations by B3LYP-D4 in C-PCM water, in PySCF, 17 runs (24 to 35 atoms): 475 to 1,411 s each on 32 vCPUs (AMD EPYC, Intel Xeon).", "search by a learned potential (OrbMol-v2) plus a model of solvation, 3 runs (11 to 24 atoms): 213 to 505 s each on 16 vCPUs (AMD EPYC).", "relaxation of the lowest candidates by B3LYP-D4 in C-PCM water, in PySCF, 3 runs (2 to 11 atoms): 12 to 117 s each on 4 vCPUs (AMD EPYC).", "vibrations by B3LYP-D4 in C-PCM water, in PySCF, 3 runs (2 to 11 atoms): 7 to 113 s each on 4 vCPUs (AMD EPYC).", "search by a learned potential (OrbMol-v2) plus a model of solvation, 2 runs (2 to 8 atoms): 11 to 142 s each on 4 vCPUs (AMD EPYC).", "relaxation of the lowest candidates by B3LYP-D4 in C-PCM water, in PySCF (18 atoms): 395 s on 8 vCPUs (AMD EPYC).", "vibrations by B3LYP-D4 in C-PCM water, in PySCF (18 atoms): 315 s on 16 vCPUs (AMD EPYC).", "def2-TZVPD single points in PySCF, in four functionals in SMD water, and in ωB97M-V also in C-PCM and a vacuum, 8 runs (35 atoms): 1,612 to 2,118 s each on 8 vCPUs (AMD EPYC, Intel Xeon).", "def2-TZVPD single points in PySCF, in four functionals in SMD water, and in ωB97M-V also in C-PCM and a vacuum, 5 runs (2 to 24 atoms): 11 to 1,009 s each on 4 vCPUs (AMD EPYC)."]}